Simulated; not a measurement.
{"formula": "SrGd2Al2O7", "space_group": "I4/mmm", "property": "orbital make-up of the electronic states", "method": {"name": "r²SCAN, with Löwdin's projections of the states", "program": "our DFT code", "known_error": "In our tests on 61 crystals, our DFT code and VASP agreed within 0.05 eV on a centre and 1 point on a share nine times in ten, but another choice of orbitals often changes a share by 10 to 60% of itself, and typically moves a centre by 0.1 eV, or by 0.3 for an early metal's d and 0.7 for a metal's p."}, "notes": ["Our DFT code projects the states on free atoms' orbitals, made orthogonal by Löwdin's method, and our own script averages over energy, so counts and shares are approximate.", "A shell's centre is the mean energy of the middle 80% of its filled states, over all its element's atoms, and its marks are the means around their 10% and 90% points. Its count includes its share of the bonds, so a formally empty shell has one too.", "What a shell has below the lowest energy that is counted, as in the 2s bands of N, O and F, is left out, so its count can be short.", "r²SCAN puts Gd's filled 4f states about 3 eV too high, and its empty ones too low.", "Energies are from the valence-band top, and states are counted down to −12 eV. A shell may have gaps between its marks, so its centre is a mean and needn't be a level. Weight in a distant band can pull a mark far out, and the centre too.", "The shares of the highest filled and the lowest empty state are means over any states that are degenerate with them. Those within 0.3 eV can differ, since a flatter band nearby can outweigh that state.", "The rest of the states lies in shells that aren't named, such as most elements' outer s, or in no orbital, as between the atoms. Most metals' empty p shells aren't projected on, so their neighbours' counts and shares take in part of that weight.", "The empty d shell of Sr is projected on for the shares, and not for the counts.", "The d shells of Sr and Gd are wide enough to take in part of the neighbours' states, so their weight in the filled states can be too high.", "These states are calculated without spin–orbit coupling, which would split Gd 4f.", "The remaining notes are on the crystal's structure and ground state.", "The gap in r²SCAN is typically 20 to 30% too narrow, by our tests.", "r²SCAN can choose the wrong magnetic order, or give one to a crystal that really has none."], "values": {"filled_shells": {"Gd 5d": {"electrons_per_atom": 1.2, "centre_eV": -2.46, "lower_mark_eV": -4.4, "upper_mark_eV": -0.9}, "Gd 4f": {"electrons_per_atom": 7.1, "centre_eV": -2.51, "lower_mark_eV": -2.8, "upper_mark_eV": -1.9}, "Al 3p": {"electrons_per_atom": 0.7, "centre_eV": -3.82, "lower_mark_eV": -5.3, "upper_mark_eV": -1.8}, "O 2p": {"electrons_per_atom": 5.1, "centre_eV": -2.1, "lower_mark_eV": -4.6, "upper_mark_eV": -0.4}}, "shares_within_0.3_eV_of_the_valence_band_top_percent": {"O 2p": 92, "Gd 5d": 3, "Gd 4f": 3, "Sr 4d": 1, "the rest": 2}, "shares_within_0.3_eV_of_the_conduction_band_bottom_percent": {"Gd 4f": 56, "Gd 5d": 34, "O 2p": 5, "Sr 4d": 2, "the rest": 3}, "shares_of_the_highest_filled_state_percent": {"O 2p": 91, "Gd 5d": 5, "Gd 4f": 4, "the rest": 1}, "shares_of_the_lowest_empty_state_percent": {"Gd 5d": 47, "Gd 4f": 37, "O 2p": 5, "Sr 4d": 5, "the rest": 5}}, "structure": {"cell": {"a": 3.707, "c": 19.732}, "sites": [["Sr", "2a", 0, 0, 0], ["Gd", "4e", 0, 0, 0.1815], ["Al", "4e", 0, 0, 0.4053], ["O", "2b", 0, 0, 0.5], ["O", "4e", 0, 0, 0.2964], ["O", "8g", 0, 0.5, 0.104]], "relaxed_in": "r²SCAN", "starting_structure": "a calculated one from the Materials Project"}, "ground_state": {"method": "r²SCAN", "program": "our DFT code", "energy_above_hull_meV_per_atom": 0, "magnetic_order": "antiferromagnetic"}, "run_times": {"this_property": ["Our DFT code, r²SCAN single point with density of states, 2 runs (24 atoms, 5×5×5 k-mesh, 11×11×11 k-mesh for the density of states, spin-polarised): 53 to 64 s each on 16 vCPUs (AMD EPYC).", "Of these, the runs added for the analysis of the shells (methods run: r²SCAN) used 17 vCPU-minutes.", "Of these, the runs added for the analysis of the band edges (methods run: r²SCAN) used 14 vCPU-minutes.", "A calculation may also rest on runs that weren't added for it."]}}